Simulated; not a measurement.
{"formula": "MgCo3B2", "space_group": "P6_422", "property": "magnetic moments under pressure", "method": {"name": "r²SCAN, from cells of slightly less and more volume with the shape and atoms relaxed, at 0 K", "program": "dft", "known_error": "In our tests of r²SCAN on three strongly magnetic metals, the net moment's fall with pressure was within 12% of the measured one in two of them, but three times too small in YFe₂, and in 29 crystals whose d ln m/d ln V was 1 or more, another meta-GGA found no magnetic order in half, and typically differed by a factor of two in the rest."}, "notes": ["The remaining notes are on the crystal's structure and ground state.", "r²SCAN puts the magnetic metals Cr, Fe and Co too low in energy beside many of their compounds, so one that has been made can seem unstable, most of all where that element is among its competing phases.", "r²SCAN can give a metal moments that are too large, or that the real one lacks, and can choose the wrong order."], "caution": "The crystal's structure or ground state is in some doubt; see the notes after the results.", "values": {"log_moment_slope_with_log_volume": 2.72, "hydrostatic_bulk_modulus_GPa": 196}, "structure": {"cell": {"a": 4.868, "c": 8.624}, "sites": [["Mg", "3a", 0, 0, 0], ["Co", "3d", 0.5, 0, 0.5], ["Co", "6f", 0.5, 0, 0.2069], ["B", "6i", 0.3873, 0.7746, 0]], "relaxed_in": "r²SCAN", "starting_structure": "a guess, made by putting other elements into another crystal's structure, and relaxing or resizing it with learned potentials"}, "ground_state": {"method": "r²SCAN", "program": "dft", "energy_above_hull_meV_per_atom": 8, "magnetic_order": "antiferromagnetic", "kind_of_order_is_decided_in_this_method": false}, "notes_on_the_results": {"notes": ["With 2% less and more volume (steps of 0.02 in ln V), and the shape and atoms relaxed, in the same magnetic order, the pressure changes by +4.10 and −3.75 GPa, which is a bulk modulus of 196 GPa. Each 1% of volume changes a by 0.37% and c by 0.27%.", "The integral of the spin density's size, which is 0.50 μB per atom, changes by −5.50% when squeezed and by +5.38% when stretched, so d ln m/d ln V is 2.72.", "The remaining notes are on the crystal's structure and ground state.", "The magnetic order is undecided, since the lowest states are too close to rank with confidence."]}, "run_times": {"this_property": ["r²SCAN relaxation in a fixed cell, 5 runs (36 atoms, 300 k-points, spin-polarised): from 28 s (1 step) to 3.5 min (4 steps) on 16 vCPUs, summing to 7.0 min."]}}